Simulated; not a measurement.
{"formula": "K2CuNbS4", "space_group": "Fddd", "property": "refractive index and optical absorption", "method": {"name": "r²SCAN+rVV10 by independent particles, moved to HSE06's gap, without excitons, local fields, phonons or spin–orbit coupling", "program": "dft", "known_error": "In our tests on 54 crystals with direct gaps over 1.2 eV, it missed the refractive index measured below the gap by 3% on average, while Abbe numbers were about a quarter too high, and absorption near the edge was often only half the measured."}, "notes": ["The onsets share the error of HSE06's gap. In our tests on nine compounds of Cu with an early transition metal, HSE06 was usually too wide, by 0.3 eV on average, and in two such oxides of Ag it was within 0.25.", "Coordinates of k are in the reciprocal axes of the conventional cell.", "The remaining notes are on the crystal's structure and ground state.", "r²SCAN+rVV10 puts Cu's and Ag's filled d levels too high, so such a compound's gap is typically 0.6 to 1.1 eV too narrow, and can close."], "structure": {"origin_choice": 2, "cell": {"a": 5.525, "b": 12.969, "c": 22.868}, "sites": [["K", "16g", 0.125, 0.125, 0.446], ["Cu", "8a", 0.125, 0.125, 0.125], ["Nb", "8b", 0.125, 0.125, 0.625], ["S", "32h", 0.1196, 0.2732, 0.9313]], "relaxed_in": "r²SCAN+rVV10", "starting_structure": "a measured one from the Crystallography Open Database"}, "values": {"refractive_index_at_long_wavelengths": 2.22, "electronic_permittivity": 4.94, "refractive_index_at_589_nm": 2.37, "refractive_index_at_589_nm_by_polarisation": {"along a": 2.53, "along b": 2.31, "along c": 2.24}, "birefringence_at_long_wavelengths": 0.232, "birefringence_at_589_nm": 0.292, "abbe_number": 10, "onset_of_direct_absorption_at_1_per_μm_eV": 3.26, "onset_above_band_gap_eV": 0.27, "onset_of_direct_absorption_at_10_per_μm_eV": 3.44, "direct_absorption_at_589_nm_per_μm": 0, "efficiency_of_an_ideal_solar_cell_0.5_μm_thick_by_direct_absorption_percent": 2.3}, "ground_state": {"method": "r²SCAN+rVV10", "program": "dft", "energy_above_hull_meV_per_atom": 0, "magnetic_order": "none"}, "notes_on_the_results": {"notes": ["Every transition is moved up by 0.80 eV, which makes the least direct gap 3.20 eV, as in HSE06. The band gap in HSE06 is 2.99 eV, and without phonons nothing is absorbed between the two.", "The transition across r²SCAN+rVV10's least direct gap, at a point near k = (0.47, 0, 0), is weak: its Kane energy 2|p|²/m is 0.07 eV, as a mean over polarisations (0.00 along a, 0.22 along b and 0.00 along c). The first transition at that point whose mean Kane energy is 1 eV or more lies 1.58 eV higher.", "Some polarisation reaches 1 per μm at 3.22 eV, and at 3.40 eV all of them do, a spread of 0.18 eV. By axis, it is first reached at 3.40 eV along a, 3.22 eV along b and 3.27 eV along c.", "Up to 10 eV, the mean ε₂, smoothed, has 5 peaks, of which the lowest in energy and the most prominent are 5.0 at 3.7 eV, 6.1 at 4.4 eV, 5.7 at 6.5 eV and 4.3 at 9.1 eV.", "Sunlight (AM1.5G) offers 1.9 mA/cm² above the band gap of 2.99 eV, of which a film 500 nm thick on a mirror, with no reflection at its front, absorbs 0.9 by direct transitions. With only the radiative loss of a perfect absorber with that gap, a film's efficiency would be 2.3%."]}, "run_times": {"this_property": ["HSE06 single point with band energies (16 atoms, 30 k-points, bands at 5 k-points): 43 s on 16 vCPUs (Intel Xeon).", "r²SCAN+rVV10 single point with independent-particle optics, 2 runs (16 atoms, 48 k-points): 34 s (1 k-point for the optics, 39 empty bands) and 6.2 min (85 empty bands) on 4 vCPUs (Intel Xeon).", "Together these used 38 vCPU-minutes."]}}